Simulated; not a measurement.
{"formula": "Sr2AgAu3Ge4", "space_group": "P-4m2", "property": "orbital make-up of the electronic states", "method": {"name": "r²SCAN, with Löwdin's projections of the states", "program": "our DFT code", "known_error": "In our tests on 61 crystals, our DFT code and VASP agreed within 0.05 eV on a centre and 1 point on a share nine times in ten, but another choice of orbitals often changes a share by 10 to 60% of itself, and typically moves a centre by 0.1 eV, or by 0.3 for an early metal's d and 0.7 for a metal's p."}, "notes": ["Our DFT code projects the states on free atoms' orbitals, made orthogonal by Löwdin's method, and our own script averages over energy, so counts and shares are approximate.", "A shell's centre is the mean energy of the middle 80% of its filled states, over all its element's atoms, and its marks are the means around their 10% and 90% points. Its count includes its share of the bonds, so a formally empty shell has one too.", "Energies are from the Fermi level, and states are counted down to −12 eV, or −17 for Ge 4s and Ge 4p. A shell may have gaps between its marks, so its centre is a mean and needn't be a level. Weight in a distant band can pull a mark far out, and the centre too.", "Densities of states are of both spins, and are converged to about 5%, except beside narrow peaks and in dips. Those at the Fermi level are averaged over about 0.1 eV, so beside a steep edge they take in its tail.", "The rest of the states lies in shells that aren't named, such as most elements' outer s, or in no orbital, as between the atoms. Most metals' empty p shells aren't projected on, so their neighbours' counts and shares take in part of that weight.", "The empty d shell of Sr is projected on for the shares, and not for the counts.", "The d shell of Sr is wide enough to take in part of the neighbours' states, so its weight at the Fermi level can be too high.", "These states are calculated without spin–orbit coupling, which would split Au 5d."], "values": {"filled_shells": {"Ag 4d": {"electrons_per_atom": 9.8, "centre_eV": -5.03, "lower_mark_eV": -5.9, "upper_mark_eV": -3.9}, "Au 5d": {"electrons_per_atom": 9.6, "centre_eV": -5.13, "lower_mark_eV": -6.3, "upper_mark_eV": -3.5}, "Ge 4s": {"electrons_per_atom": 1.7, "centre_eV": -8.39, "lower_mark_eV": -10.6, "upper_mark_eV": -2.4}, "Ge 4p": {"electrons_per_atom": 3.2, "centre_eV": -3.01, "lower_mark_eV": -6.4, "upper_mark_eV": -0.5}}, "states_at_the_fermi_level_per_eV_per_atom": 0.35, "mean_states_per_eV_per_atom_in_ranges_from_the_fermi_level": {"−1.5 to 0 eV": 0.46, "−0.3 to 0 eV": 0.42, "0 to 0.3 eV": 0.33, "0 to 1.5 eV": 0.29}, "shares_at_the_fermi_level_percent": {"Ge 4p": 55, "Sr 4d": 17, "Au 5d": 10, "Ge 4s": 6, "Ag 4d": 3, "the rest": 9}, "states_at_the_fermi_level_per_eV_per_atom_of_its_element": {"Sr 4d": 0.3, "Ag 4d": 0.096, "Au 5d": 0.12, "Ge 4s": 0.057, "Ge 4p": 0.49}}, "structure": {"cell": {"a": 4.476, "c": 10.741}, "sites": [["Sr", "2g", 0, 0.5, 0.2475], ["Ag", "1a", 0, 0, 0], ["Au", "1b", 0.5, 0.5, 0], ["Au", "2g", 0, 0.5, 0.6297], ["Ge", "1c", 0.5, 0.5, 0.5], ["Ge", "1d", 0, 0, 0.5], ["Ge", "2g", 0, 0.5, 0.8665]], "relaxed_in": "r²SCAN", "starting_structure": "a calculated one from the Alexandria database"}, "ground_state": {"method": "r²SCAN", "program": "our DFT code", "energy_above_hull_meV_per_atom": 17, "magnetic_order": "none"}, "notes_on_the_results": {"notes": ["Within 1.5 eV of the Fermi level the density of states, per eV and atom and averaged over about 0.1 eV, is highest (0.55) at −1.00 eV. Within 1.5 eV of the Fermi level it is lowest (0.23) at +1.05 eV."]}, "run_times": {"this_property": ["Our DFT code, r²SCAN single point with density of states, 2 runs (10 atoms, 256 k-points, 1,350-point k-mesh for the density of states): 36 to 41 s each on 16 vCPUs (AMD EPYC).", "Of these, the runs added for the analysis of the shells (methods run: r²SCAN) used 9.6 vCPU-minutes.", "Of these, the runs added for the analysis of the Fermi level (methods run: r²SCAN) used 11 vCPU-minutes.", "A calculation may also rest on runs that weren't added for it."]}}